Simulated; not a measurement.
{"formula": "Hf3Cu4Ge2", "space_group": "P-62m", "property": "Raman spectrum", "method": {"name": "harmonic modes at Γ, from force constants by perturbation theory in r²SCAN", "program": "The DFT code, with our own scripts for the modes and their symmetries", "known_error": "In our tests on 8 metals, half of 23 measured Raman lines were met within 2.1%, but three were 13 to 15% off."}, "notes": ["Only a few kinds of bond are examined in naming a mode's motion, so it may also stretch others.", "The lines' areas aren't calculated.", "The k-points can move a metal's low modes far: in our tests a denser mesh raised one by half in one metal, and made a large imaginary one real in another.", "The values leave out spin–orbit coupling."], "caution": "Some of these results are doubtful; see the notes after them.", "values": {"lines_allowed_by_symmetry": 10, "strongest_line_cm-1": null, "strongest_line_percent_of_area": null, "strongest_line_efficiency_1e-9_per_cm_per_sr": null, "total_efficiency_1e-9_per_cm_per_sr": null, "lines": [{"frequency_cm-1": 105, "symmetry": "E′", "kinetic_energy_and_motion": "Hf 82%"}, {"frequency_cm-1": 108, "symmetry": "A1′", "kinetic_energy_and_motion": "Hf 99%"}, {"frequency_cm-1": 124, "symmetry": "E″", "kinetic_energy_and_motion": "Hf 78%, Cu 22%"}, {"frequency_cm-1": 135, "symmetry": "E′", "kinetic_energy_and_motion": "Cu 64%, Ge 23%"}, {"frequency_cm-1": 138, "symmetry": "E″", "kinetic_energy_and_motion": "Cu 78%, Hf 22%"}, {"frequency_cm-1": 150, "symmetry": "E′", "kinetic_energy_and_motion": "Cu 59%, Hf 26%"}, {"frequency_cm-1": 207, "symmetry": "A1′", "kinetic_energy_and_motion": "Cu 99%"}, {"frequency_cm-1": 210, "symmetry": "E′", "kinetic_energy_and_motion": "Cu 76%"}, {"frequency_cm-1": 230, "symmetry": "E′", "kinetic_energy_and_motion": "Ge 64%, Cu 28%; stretches Cu–Ge"}, {"frequency_cm-1": 241, "symmetry": "E′", "kinetic_energy_and_motion": "Ge 63%, Cu 36%; stretches Cu–Ge"}], "optical_modes_by_where_symmetry_allows_them": {"Raman": "2A1′ + 2E″", "infrared": "3A2″", "Raman and infrared": "6E′", "neither Raman nor infrared": "A1″ + 2A2′"}}, "structure": {"cell": {"a": 6.338, "c": 3.981}, "sites": [["Hf", "3f", 0.4102, 0, 0], ["Cu", "1a", 0, 0, 0], ["Cu", "3g", 0.7607, 0, 0.5], ["Ge", "2d", "1/3", "2/3", 0.5]], "relaxed_in": "r²SCAN", "starting_structure": "a calculated one from the Materials Project"}, "ground_state": {"method": "r²SCAN", "program": "dft", "energy_above_hull_meV_per_atom": 0, "magnetic_order": "none"}, "notes_on_the_results": {"notes": ["In r²SCAN the crystal has no gap, so any laser would be in resonance.", "A separate calculation of its harmonic spectrum, by frozen waves, found no imaginary mode at its own wavevectors."]}, "run_times": {"this_property": ["r²SCAN DFPT Γ-point phonons with their ground state (9 atoms, 832 k-points): 27 min on 16 vCPUs (AMD EPYC)."]}}